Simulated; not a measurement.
{"material": "Si₀.₉₀₆₂₅Ge₀.₀₉₃₇₅/Si₀.₁₅₆₂₅Ge₀.₇₈₁₂₅Sn₀.₀₆₂₅ on Si₀.₅Ge₀.₅(001)", "family": "junctions of silicon, germanium and tin", "design": {"substrate": "Si0.5Ge0.5", "face": "001", "first": "Si0.90625Ge0.09375", "second": "Si0.15625Ge0.78125Sn0.0625"}, "junction": "Si₀.₉₀₆₂₅Ge₀.₀₉₃₇₅/Si₀.₁₅₆₂₅Ge₀.₇₈₁₂₅Sn₀.₀₆₂₅ on Si₀.₅Ge₀.₅(001)", "substrate": "Si0.5Ge0.5", "face": "001", "method": "VASP. Each layer is strained to the substrate's lattice and relaxed in r²SCAN+rVV10. Its band edges are HSE06's, plus the shift that spin–orbit coupling gives the valence edge in r²SCAN. A superlattice of the two, relaxed in r²SCAN, lines them up. An alloy's conduction edge is the centre of its lowest unfolded valley. Its valence edge comes from the centre of its cell's three top levels, split again by the standard three-band formula, with its parents' calculated splitting under this strain and the cell's own strength of spin–orbit coupling.", "check_against_measurements": {"summary": "Against 19 measured junctions on (001), the barrier for holes missed by 0.10 eV on average, which passed narrowly. Most were measured by only one laboratory each, 17 have pure silicon as one side, and only three differ in tin, by up to 10%. The four barriers for electrons all join silicon to alloys with at most 35% germanium, so those in germanium-rich or tin alloys are unchecked, as are junctions of germanium with its tin alloys, the (110) face and the gaps.", "properties": {"barrier for holes": {"bar": "met", "least_change_taken_as_resolved": "0.2 eV"}, "barrier for electrons": {"bar": "missed, with only four measured junctions against the six needed, though those were 0.05 eV off on average", "least_change_taken_as_resolved": "0.2 eV"}}}, "limits": "The atoms are at rest and the interfaces abrupt. Each layer is taken as coherent and uniform, whether or not it could be grown so. This method's gaps are mostly too small, by up to about 0.3 eV in cubic III–V compounds, 0.5 in cubic II–VI ones and 0.9 in ZnO, so it can close a narrow gap that is really open. Against the centre of the top levels in cells of 256 atoms, in r²SCAN without spin–orbit coupling, an alloy's valence edge was mostly within 0.04 eV, but up to 0.12 too low in alloys of very unlike anions, whose highest, partly localised level lay up to 0.18 above it. The small cell also mixes the valleys, so the conduction edge can lie 0.3 eV above the cell's lowest level, and is then uncertain by about 0.1.", "definition": "A barrier is the step in energy that a carrier meets in passing from the first layer into the second, as the mean of the superlattice's two interfaces. For electrons it is the second layer's conduction edge less the first's, and for holes the first layer's valence edge less the second's.", "barriers_eV": {"HSE06": {"electrons": 0.494, "holes": -0.609}, "HSE06 with spin–orbit coupling": {"electrons": 0.494, "holes": -0.7}}, "alignment_as_calculated": "of type II, with electrons in the first layer and holes in the second, whose edges lie 0.12 eV apart (within the method's error of touching)", "first_layer": {"material": "Si0.90625Ge0.09375", "cell": "one special quasirandom structure of 32 atoms", "unstrained_a_by_Vegards_law_A": 5.452, "mean_strain_in_plane_percent": 1.63, "strain_along_growth_axis_percent": -1.33, "mean_tensile_stress_in_plane_GPa": 2.9, "mean_bond_lengths_A": {"Ge–Ge": 2.444, "Si–Ge": 2.402, "Si–Si": 2.37}, "band_gap_eV": {"HSE06": 0.824, "HSE06 with spin–orbit coupling": 0.819}, "HSE06_valleys_above_conduction_edge_eV": {"Δ": [0.27, 0.28, 0.0], "X": [0.38, 0.39, 0.15], "L": [1.01, 1.01, 1.02, 1.01], "Γ": [2.22]}, "splitting_of_top_two_valence_bands_from_its_parents_under_this_strain_eV": 0.187, "small_cells_own_highest_level_above_the_valence_edge_eV": 0.002, "structure_before_relaxing": {"cell_A": [[7.836, 0.0, 0.0], [0.0, 7.836, 0.0], [0.0, 0.0, 10.739]], "symbols": ["Si", "Si", "Si", "Si", "Si", "Si", "Si", "Si", "Si", "Si", "Si", "Si", "Si", "Si", "Si", "Si", "Si", "Si", "Si", "Si", "Si", "Si", "Ge", "Si", "Si", "Si", "Si", "Si", "Si", "Ge", "Si", "Ge"], "positions_A": [[0.0, 0.0, 0.671], [1.959, 0.0, 2.014], [1.959, 1.959, 3.356], [0.0, 1.959, 4.698], [0.0, 0.0, 6.041], [1.959, 0.0, 7.383], [1.959, 1.959, 8.726], [0.0, 1.959, 10.068], [0.0, 3.918, 0.671], [1.959, 3.918, 2.014], [1.959, 5.877, 3.356], [0.0, 5.877, 4.698], [0.0, 3.918, 6.041], [1.959, 3.918, 7.383], [1.959, 5.877, 8.726], [0.0, 5.877, 10.068], [3.918, 0.0, 0.671], [5.877, 0.0, 2.014], [5.877, 1.959, 3.356], [3.918, 1.959, 4.698], [3.918, 0.0, 6.041], [5.877, 0.0, 7.383], [5.877, 1.959, 8.726], [3.918, 1.959, 10.068], [3.918, 3.918, 0.671], [5.877, 3.918, 2.014], [5.877, 5.877, 3.356], [3.918, 5.877, 4.698], [3.918, 3.918, 6.041], [5.877, 3.918, 7.383], [5.877, 5.877, 8.726], [3.918, 5.877, 10.068]]}, "structure_after_relaxing": {"cell_A": [[7.836, 0.0, 0.0], [0.0, 7.836, 0.0], [0.0, 0.0, 10.759]], "symbols": ["Si", "Si", "Si", "Si", "Si", "Si", "Si", "Si", "Si", "Si", "Si", "Si", "Si", "Si", "Si", "Si", "Si", "Si", "Si", "Si", "Si", "Si", "Ge", "Si", "Si", "Si", "Si", "Si", "Si", "Ge", "Si", "Ge"], "positions_A": [[0.007, -0.002, 0.682], [1.956, 0.0, 2.028], [1.956, 1.955, 3.363], [0.004, 1.955, 4.702], [0.004, -0.001, 6.042], [1.955, 0.003, 7.393], [1.958, 1.958, 8.743], [0.028, 1.956, 10.112], [0.004, 3.921, 0.676], [1.956, 3.918, 2.027], [1.959, 5.88, 3.356], [0.008, 5.88, 4.696], [0.029, 3.918, 6.021], [1.955, 3.915, 7.392], [1.935, 5.878, 8.721], [0.004, 5.882, 10.09], [3.911, 0.021, 0.703], [5.88, 0.004, 2.023], [5.88, 1.959, 3.368], [3.914, 1.955, 4.703], [3.914, -0.005, 6.048], [5.881, -0.021, 7.373], [5.877, 1.933, 8.764], [3.889, 1.956, 10.113], [3.914, 3.898, 0.697], [5.88, 3.914, 2.022], [5.877, 5.877, 3.361], [3.911, 5.88, 4.697], [3.89, 3.922, 6.027], [5.881, 3.941, 7.37], [5.902, 5.902, 8.741], [3.914, 5.882, 10.091]]}}, "second_layer": {"material": "Si0.15625Ge0.78125Sn0.0625", "cell": "one special quasirandom structure of 32 atoms", "unstrained_a_by_Vegards_law_A": 5.671, "mean_strain_in_plane_percent": -2.29, "strain_along_growth_axis_percent": 1.66, "mean_tensile_stress_in_plane_GPa": -3.5, "mean_bond_lengths_A": {"Ge–Ge": 2.43, "Ge–Sn": 2.552, "Si–Ge": 2.391, "Si–Si": 2.348, "Si–Sn": 2.524}, "band_gap_eV": {"HSE06": 0.71, "HSE06 with spin–orbit coupling": 0.614}, "HSE06_valleys_above_conduction_edge_eV": {"Δ": [0.0, 0.0, 0.34], "L": [0.14, 0.09, 0.11, 0.14], "X": [0.14, 0.14, 0.43], "Γ": [0.55]}, "splitting_of_top_two_valence_bands_from_its_parents_under_this_strain_eV": 0.133, "small_cells_own_highest_level_above_the_valence_edge_eV": 0.004, "structure_before_relaxing": {"cell_A": [[7.836, 0.0, 0.0], [0.0, 7.836, 0.0], [0.0, 0.0, 11.592]], "symbols": ["Ge", "Ge", "Ge", "Sn", "Si", "Ge", "Ge", "Ge", "Ge", "Ge", "Ge", "Ge", "Ge", "Ge", "Ge", "Ge", "Ge", "Sn", "Ge", "Si", "Ge", "Si", "Ge", "Si", "Ge", "Ge", "Si", "Ge", "Ge", "Ge", "Ge", "Ge"], "positions_A": [[0.0, 0.0, 0.724], [1.959, 0.0, 2.173], [1.959, 1.959, 3.622], [0.0, 1.959, 5.071], [0.0, 0.0, 6.52], [1.959, 0.0, 7.969], [1.959, 1.959, 9.418], [0.0, 1.959, 10.867], [0.0, 3.918, 0.724], [1.959, 3.918, 2.173], [1.959, 5.877, 3.622], [0.0, 5.877, 5.071], [0.0, 3.918, 6.52], [1.959, 3.918, 7.969], [1.959, 5.877, 9.418], [0.0, 5.877, 10.867], [3.918, 0.0, 0.724], [5.877, 0.0, 2.173], [5.877, 1.959, 3.622], [3.918, 1.959, 5.071], [3.918, 0.0, 6.52], [5.877, 0.0, 7.969], [5.877, 1.959, 9.418], [3.918, 1.959, 10.867], [3.918, 3.918, 0.724], [5.877, 3.918, 2.173], [5.877, 5.877, 3.622], [3.918, 5.877, 5.071], [3.918, 3.918, 6.52], [5.877, 3.918, 7.969], [5.877, 5.877, 9.418], [3.918, 5.877, 10.867]]}, "structure_after_relaxing": {"cell_A": [[7.836, 0.0, 0.0], [0.0, 7.836, 0.0], [0.0, 0.0, 11.53]], "symbols": ["Ge", "Ge", "Ge", "Sn", "Si", "Ge", "Ge", "Ge", "Ge", "Ge", "Ge", "Ge", "Ge", "Ge", "Ge", "Ge", "Ge", "Sn", "Ge", "Si", "Ge", "Si", "Ge", "Si", "Ge", "Ge", "Si", "Ge", "Ge", "Ge", "Ge", "Ge"], "positions_A": [[0.08, 0.003, 0.652], [1.989, -0.01, 2.125], [2.065, 1.949, 3.551], [0.013, 1.938, 5.091], [-0.031, -0.091, 6.592], [1.956, -0.013, 7.925], [1.984, 1.971, 9.364], [0.006, 1.974, 10.784], [-0.009, 3.919, 0.73], [1.979, 3.926, 2.143], [1.961, 5.885, 3.607], [-0.012, 5.888, 5.086], [0.011, 3.997, 6.587], [1.983, 3.928, 7.946], [1.977, 5.866, 9.36], [0.009, 5.865, 10.779], [3.848, 0.017, 0.599], [5.859, -0.029, 2.167], [5.762, 2.052, 3.634], [3.899, 1.968, 5.062], [3.946, 0.021, 6.477], [5.876, -0.011, 7.928], [5.855, 1.927, 9.358], [3.914, 1.97, 10.776], [3.928, 3.912, 0.679], [5.857, 3.962, 2.176], [5.88, 5.797, 3.694], [3.93, 5.864, 5.053], [3.901, 3.891, 6.474], [5.849, 3.922, 7.946], [5.858, 5.905, 9.352], [3.911, 5.87, 10.778]]}}, "superlattice_before_relaxing": {"cell_A": [[7.836, 0.0, 0.0], [0.0, 7.836, 0.0], [0.0, 0.0, 33.433]], "symbols": ["Si", "Si", "Si", "Si", "Si", "Si", "Si", "Si", "Si", "Si", "Si", "Si", "Si", "Si", "Si", "Si", "Si", "Si", "Si", "Si", "Si", "Si", "Ge", "Si", "Si", "Si", "Si", "Si", "Si", "Ge", "Si", "Ge", "Si", "Si", "Si", "Si", "Si", "Si", "Si", "Si", "Si", "Si", "Si", "Si", "Si", "Si", "Si", "Si", "Ge", "Ge", "Ge", "Sn", "Si", "Ge", "Ge", "Ge", "Ge", "Ge", "Ge", "Ge", "Ge", "Ge", "Ge", "Ge", "Ge", "Sn", "Ge", "Si", "Ge", "Si", "Ge", "Si", "Ge", "Ge", "Si", "Ge", "Ge", "Ge", "Ge", "Ge", "Ge", "Ge", "Ge", "Sn", "Ge", "Ge", "Ge", "Ge", "Ge", "Sn", "Ge", "Si", "Ge", "Ge", "Si", "Ge"], "positions_A": [[0.007, 7.834, 0.682], [1.956, 0.0, 2.028], [1.956, 1.955, 3.363], [0.004, 1.955, 4.702], [0.004, 7.835, 6.042], [1.955, 0.003, 7.393], [1.958, 1.958, 8.743], [0.028, 1.956, 10.112], [0.004, 3.921, 0.676], [1.956, 3.918, 2.027], [1.959, 5.88, 3.356], [0.008, 5.88, 4.696], [0.029, 3.918, 6.021], [1.955, 3.915, 7.392], [1.935, 5.878, 8.721], [0.004, 5.882, 10.09], [3.911, 0.021, 0.703], [5.88, 0.004, 2.023], [5.88, 1.959, 3.368], [3.914, 1.955, 4.703], [3.914, 7.832, 6.048], [5.881, 7.815, 7.373], [5.877, 1.933, 8.764], [3.889, 1.956, 10.113], [3.914, 3.898, 0.697], [5.88, 3.914, 2.022], [5.877, 5.877, 3.361], [3.911, 5.88, 4.697], [3.89, 3.922, 6.027], [5.881, 3.941, 7.37], [5.902, 5.902, 8.741], [3.914, 5.882, 10.091], [0.007, 7.834, 11.441], [1.956, 0.0, 12.787], [1.956, 1.955, 14.122], [0.004, 1.955, 15.462], [0.004, 3.921, 11.435], [1.956, 3.918, 12.786], [1.959, 5.88, 14.115], [0.008, 5.88, 15.455], [3.911, 0.021, 11.462], [5.88, 0.004, 12.782], [5.88, 1.959, 14.127], [3.914, 1.955, 15.462], [3.914, 3.898, 11.456], [5.88, 3.914, 12.781], [5.877, 5.877, 14.12], [3.911, 5.88, 15.456], [0.08, 0.003, 16.791], [1.989, 7.826, 18.264], [2.065, 1.949, 19.689], [0.013, 1.938, 21.229], [7.805, 7.745, 22.73], [1.956, 7.824, 24.064], [1.984, 1.971, 25.503], [0.006, 1.974, 26.923], [7.827, 3.919, 16.868], [1.979, 3.926, 18.281], [1.961, 5.885, 19.746], [7.825, 5.888, 21.225], [0.011, 3.997, 22.725], [1.983, 3.928, 24.085], [1.977, 5.866, 25.498], [0.009, 5.865, 26.917], [3.848, 0.017, 16.738], [5.859, 7.807, 18.306], [5.762, 2.052, 19.773], [3.899, 1.968, 21.201], [3.946, 0.021, 22.615], [5.876, 7.826, 24.066], [5.855, 1.927, 25.497], [3.914, 1.97, 26.915], [3.928, 3.912, 16.818], [5.857, 3.962, 18.315], [5.88, 5.797, 19.833], [3.93, 5.864, 21.192], [3.901, 3.891, 22.613], [5.849, 3.922, 24.085], [5.858, 5.905, 25.491], [3.911, 5.87, 26.917], [0.08, 0.003, 28.32], [1.989, 7.826, 29.794], [2.065, 1.949, 31.219], [0.013, 1.938, 32.759], [7.827, 3.919, 28.398], [1.979, 3.926, 29.811], [1.961, 5.885, 31.275], [7.825, 5.888, 32.755], [3.848, 0.017, 28.268], [5.859, 7.807, 29.836], [5.762, 2.052, 31.303], [3.899, 1.968, 32.731], [3.928, 3.912, 28.347], [5.857, 3.962, 29.845], [5.88, 5.797, 31.362], [3.93, 5.864, 32.721]]}, "superlattice_after_relaxing": {"cell_A": [[7.836, 0.0, 0.0], [0.0, 7.836, 0.0], [0.0, 0.0, 33.433]], "symbols": ["Si", "Si", "Si", "Si", "Si", "Si", "Si", "Si", "Si", "Si", "Si", "Si", "Si", "Si", "Si", "Si", "Si", "Si", "Si", "Si", "Si", "Si", "Ge", "Si", "Si", "Si", "Si", "Si", "Si", "Ge", "Si", "Ge", "Si", "Si", "Si", "Si", "Si", "Si", "Si", "Si", "Si", "Si", "Si", "Si", "Si", "Si", "Si", "Si", "Ge", "Ge", "Ge", "Sn", "Si", "Ge", "Ge", "Ge", "Ge", "Ge", "Ge", "Ge", "Ge", "Ge", "Ge", "Ge", "Ge", "Sn", "Ge", "Si", "Ge", "Si", "Ge", "Si", "Ge", "Ge", "Si", "Ge", "Ge", "Ge", "Ge", "Ge", "Ge", "Ge", "Ge", "Sn", "Ge", "Ge", "Ge", "Ge", "Ge", "Sn", "Ge", "Si", "Ge", "Ge", "Si", "Ge"], "positions_A": [[-0.008, 7.73, 0.749], [1.979, -0.024, 2.019], [1.96, 1.94, 3.36], [0.003, 1.949, 4.693], [0.002, 7.836, 6.041], [1.95, 0.007, 7.397], [1.954, 1.957, 8.747], [0.027, 1.953, 10.109], [0.017, 4.007, 0.798], [1.98, 3.935, 2.079], [1.99, 5.891, 3.395], [0.006, 5.883, 4.693], [0.03, 3.915, 6.014], [1.95, 3.911, 7.396], [1.933, 5.88, 8.72], [0.003, 5.889, 10.086], [3.92, 0.013, 0.645], [5.852, -0.02, 2.036], [5.873, 1.953, 3.364], [3.913, 1.948, 4.708], [3.914, 7.841, 6.07], [5.885, 7.82, 7.375], [5.881, 1.93, 8.765], [3.891, 1.954, 10.11], [3.893, 3.894, 0.691], [5.851, 3.93, 2.047], [5.843, 5.876, 3.397], [3.91, 5.883, 4.751], [3.887, 3.91, 6.044], [5.886, 3.937, 7.373], [5.903, 5.907, 8.737], [3.916, 5.889, 10.087], [0.011, 7.84, 11.444], [1.952, 0.008, 12.801], [1.954, 1.995, 14.108], [0.012, 1.988, 15.456], [-0.003, 3.921, 11.413], [1.951, 3.919, 12.74], [1.948, 5.852, 14.085], [0.015, 5.861, 15.446], [3.909, 0.025, 11.469], [5.885, 0.011, 12.782], [5.885, 1.969, 14.127], [3.91, 1.991, 15.443], [3.922, 3.9, 11.44], [5.887, 3.914, 12.768], [5.89, 5.875, 14.103], [3.906, 5.857, 15.388], [0.082, 0.006, 16.78], [1.991, 7.819, 18.259], [2.072, 1.946, 19.682], [0.012, 1.934, 21.215], [7.805, 7.752, 22.731], [1.956, 7.826, 24.061], [1.984, 1.969, 25.503], [0.005, 1.97, 26.922], [7.834, 3.926, 16.879], [1.977, 3.94, 18.301], [1.956, 5.893, 19.76], [7.825, 5.893, 21.238], [0.012, 3.99, 22.721], [1.984, 3.926, 24.083], [1.975, 5.867, 25.494], [0.007, 5.865, 26.917], [3.847, -0.023, 16.724], [5.858, 7.801, 18.299], [5.756, 2.052, 19.761], [3.9, 1.967, 21.199], [3.948, 0.024, 22.616], [5.877, 7.828, 24.064], [5.855, 1.924, 25.494], [3.916, 1.963, 26.909], [3.923, 3.957, 16.84], [5.861, 3.976, 18.323], [5.887, 5.804, 19.843], [3.933, 5.868, 21.194], [3.902, 3.891, 22.611], [5.851, 3.919, 24.082], [5.861, 5.907, 25.483], [3.913, 5.873, 26.908], [0.079, 0.001, 28.325], [1.991, 7.825, 29.796], [2.071, 1.959, 31.209], [0.019, 1.972, 32.748], [7.823, 3.916, 28.394], [1.987, 3.921, 29.787], [1.97, 5.867, 31.256], [7.832, 5.845, 32.722], [3.851, 0.015, 28.27], [5.859, 7.806, 29.846], [5.754, 2.057, 31.307], [3.891, 1.976, 32.743], [3.932, 3.909, 28.327], [5.848, 3.956, 29.834], [5.871, 5.783, 31.356], [3.924, 5.85, 32.726]]}, "run_times": ["r²SCAN+rVV10 relaxation of a strained layer in VASP, 2 runs (32 atoms): 660 to 2,070 s each on 16 vCPUs (AMD EPYC).", "r²SCAN and HSE06 levels of a strained layer in VASP, 2 runs (32 atoms): 429 to 3,688 s each on 16 vCPUs (AMD EPYC).", "r²SCAN levels of a strained layer, without and with spin–orbit coupling, in VASP, 2 runs (32 atoms): 216 to 1,284 s each on 16 vCPUs (AMD EPYC).", "r²SCAN relaxation of the superlattice in VASP (96 atoms): 695 s on 60 vCPUs (AMD EPYC)."]}